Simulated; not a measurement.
{"formula": "Pd2Sn", "space_group": "P6_3/mmc", "property": "plasma frequency and Fermi velocity", "method": {"name": "r²SCAN", "program": "The DFT code and BoltzTraP2 26.3.1", "known_error": "In our tests on 28 metals, its plasma frequencies missed the measured ones by 13% in the median and were mostly too high, most of all in the magnets Fe and FeSn, at 1.7 and 2.6 times the measured."}, "notes": ["BoltzTraP2 interpolated the bands from 396 irreducible k-points. The sums over the Fermi surface are at 300 K, without spin–orbit coupling. The plasma frequency is Drude's, unscreened. All electrons are taken to have one mean free path λ, which isn't calculated. Correlations that make electrons heavier are left out."], "caution": "The crystal's structure or ground state is in some doubt; see the notes after the results.", "values": {"plasma_frequency_eV": 6.39, "rms_fermi_velocity_1e5_m_per_s": 7.86, "resistivity_times_mean_free_path_1e-16_ohm_m2": 10.0, "lowest_plasma_frequency_eV": 5.25, "highest_plasma_frequency_eV": 6.89, "resistivity_times_mean_free_path_along_best_axis_1e-16_ohm_m2": 8.92, "resistivity_times_mean_free_path_along_worst_axis_1e-16_ohm_m2": 13.2}, "structure": {"cell": {"a": 4.525, "c": 5.674}, "sites": [["Pd", "2a", 0, 0, 0], ["Pd", "2c", "1/3", "2/3", 0.25], ["Sn", "2d", "1/3", "2/3", 0.75]], "relaxed_in": "r²SCAN", "starting_structure": "a calculated one from the Alexandria database"}, "ground_state": {"method": "r²SCAN", "program": "dft", "energy_above_hull_meV_per_atom": 29, "magnetic_order": "none"}, "notes_on_the_results": {"notes": ["The plasma frequency is 6.89 eV in the ab plane and 5.25 along c, with a root mean square of 6.39. On their own k-mesh, these sums have 0.42 states per eV and atom at the Fermi level.", "The resistivity times λ is 8.92 × 10⁻¹⁶ Ω m² in the ab plane and 13.2 along c, with a harmonic mean of 10.0.", "The remaining notes are on the crystal's structure and ground state.", "The crystal lies 29 meV per atom above another structure of this formula, one from the Materials Project in space group Pnma."]}, "run_times": {"this_property": ["r²SCAN single point with band energies, 4 runs (6 atoms, 567 k-points): from 10 s (bands at 189 k-points) to 43 s (bands at 320 k-points) on 4 vCPUs, summing to 1.8 min.", "r²SCAN single point with band energies (6 atoms, 567 k-points, bands at 396 k-points): 7 s on 16 vCPUs (Intel Xeon).", "BoltzTraP2, band interpolation and Boltzmann transport, 3 runs (6 atoms, 4 bands): from 8 s (70 irreducible k-points) to 12 s (189 irreducible k-points) on 4 vCPUs, summing to 30 s.", "Together these used 11 vCPU-minutes."]}}